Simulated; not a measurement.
{"formula": "FeAuO3", "space_group": "C2/m", "property": "phonon spectrum", "method": {"name": "harmonic phonons by finite displacements in r²SCAN+U", "program": "Our DFT code for the forces and phonopy 4.13 for the dynamical matrices, with our own scripts for the force constants, their interpolation and the sums", "known_error": "In our tests of r²SCAN, 11 of 136 crystals with a measured structure had an imaginary mode, and in 7 crystals whose lowest mode was at 20i to 73i cm⁻¹, VASP's lay within 9 cm⁻¹ of it. Those tests had phonopy's usual interpolation, and not this one, which hasn't been tested against measurement. It's least sure for the softest sound waves, which it can make too stiff or too soft, above all in layers, chains or molecules."}, "notes": ["The force constants are from frozen waves at 9 distinct wavevectors, on a superlattice that is at least 12 Å across.", "The LO–TO splitting is from Born charges and ε∞ found by perturbation theory in our DFT code with PBEsol+U, on the crystal as relaxed in PBEsol+U, with a U of 3.5 eV on Fe, so the longitudinal modes and the highest frequency are less sure than the rest.", "The zone's boundary is listed only where a wave doubles the cell.", "A negative frequency is an imaginary one.", "Wavevectors q are in the reciprocal axes of the conventional cell.", "The values leave out spin–orbit coupling.", "The remaining notes are on the crystal's structure and ground state.", "In our tests on oxides, the gap in r²SCAN with a U missed measured ones by 0.5 eV on average, and was about as often too wide as too narrow.", "r²SCAN+U can choose the wrong magnetic order, or give one to a crystal that really has none."], "caution": "Some of these results are doubtful; see the notes after them.", "structure": {"cell": {"a": 10.151, "b": 8.371, "c": 3.003, "beta": 102.91}, "sites": [["Fe", "4i", 0.1778, 0, 0.7024], ["Au", "4g", 0, 0.3161, 0], ["O", "4i", 0.3704, 0, 0.8239], ["O", "8j", 0.1381, 0.1477, 0.1699]], "relaxed_in": "r²SCAN+U (U = 2.5 eV on Fe)", "starting_structure": "a calculated one from the Alexandria database"}, "values": {"has_imaginary_modes": true, "most_imaginary_frequency_cm-1": -62, "most_imaginary_at": "q = (1, 0, 0)", "highest_frequency_cm-1": 747, "optical_frequencies_at_gamma_cm-1": [63, 88, 90, 91, 119, 174, 190, 200, 202, 279, 282, 299, 302, 317, 322, 353, 390, 409, 413, 527, 546, 599, 631, 654, 658, 716, 725], "frequencies_at_zone_boundary_cm-1": {"q = (1, 0, 0)": [-62, 31, 50, 65, 72, 94, 128, 149, 181, 194, 210, 224, 232, 262, 269, 300, 316, 353, 354, 375, 409, 418, 544, 579, 594, 624, 663, 719, 746, 747], "q = (0, 0, 1/2)": [41, 87, 105, 122, 134, 154, 165, 179, 222, 233, 243, 246, 281, 288, 288, 328, 362, 377, 439, 443, 486, 498, 533, 563, 590, 604, 663, 682, 692, 702], "q = (1/2, 1/2, 0)": [42, 47, 50, 83, 88, 95, 136, 137, 137, 165, 173, 230, 267, 268, 295, 296, 324, 333, 362, 387, 409, 411, 542, 576, 615, 633, 662, 702, 729, 733], "q = (1, 0, 1/2)": [49, 79, 108, 124, 132, 153, 166, 183, 215, 226, 230, 249, 270, 296, 300, 328, 362, 372, 434, 444, 495, 501, 532, 557, 590, 606, 659, 670, 690, 706], "q = (1/2, 1/2, 1/2)": [54, 108, 111, 125, 139, 153, 160, 166, 187, 245, 246, 248, 269, 289, 293, 322, 365, 371, 441, 447, 485, 500, 536, 568, 600, 616, 656, 681, 681, 690]}, "dispersion_cm-1": {"(ζ, 0, 0)": {"ζ = 0": [0, 0, 0, 63, 88, 90, 91, 119, 174, 190, 200, 202, 279, 290, 299, 303, 317, 322, 353, 390, 409, 413, 527, 546, 599, 631, 658, 702, 725, 726], "ζ = 1/2*": [-13, 17, 50, 66, 82, 93, 94, 132, 185, 187, 203, 208, 271, 275, 281, 305, 320, 322, 354, 388, 409, 417, 533, 562, 600, 631, 658, 715, 728, 740], "ζ = 1": [-62, 31, 50, 65, 72, 94, 128, 149, 181, 194, 210, 224, 232, 262, 269, 300, 316, 353, 354, 375, 409, 418, 544, 579, 594, 624, 663, 719, 746, 747]}, "(0, ζ, 0)": {"ζ = 0": [0, 0, 0, 63, 88, 90, 91, 119, 174, 190, 200, 202, 282, 283, 299, 302, 317, 328, 353, 390, 409, 413, 527, 599, 602, 654, 658, 671, 716, 725], "ζ = 1/2*": [34, 45, 59, 90, 91, 113, 120, 126, 137, 165, 172, 233, 256, 274, 289, 302, 327, 342, 356, 385, 409, 411, 539, 599, 610, 640, 651, 697, 727, 732], "ζ = 1": [-62, 31, 50, 65, 72, 94, 128, 149, 181, 194, 210, 224, 232, 262, 269, 300, 316, 353, 354, 375, 409, 418, 544, 579, 594, 624, 663, 719, 746, 747]}, "(0, 0, ζ)": {"ζ = 0": [0, 0, 0, 63, 88, 91, 97, 119, 174, 190, 200, 202, 279, 282, 299, 303, 317, 322, 353, 390, 413, 498, 527, 546, 599, 631, 658, 662, 716, 725], "ζ = 1/4": [42, 56, 56, 103, 114, 126, 173, 196, 219, 234, 237, 243, 255, 270, 293, 302, 319, 377, 381, 394, 470, 513, 530, 554, 594, 615, 662, 672, 705, 714], "ζ = 1/2": [41, 87, 105, 122, 134, 154, 165, 179, 222, 233, 243, 246, 281, 288, 288, 328, 362, 377, 439, 443, 486, 498, 533, 563, 590, 604, 663, 682, 692, 702]}}, "density_of_states": {"bin_width_cm-1": 40, "percent_of_modes": [1, 5, 9, 7, 7, 7, 10, 7, 6, 5, 4, 2, 3, 4, 5, 5, 5, 7, 2], "percent_imaginary": 0.5}, "mean_frequency_cm-1": null, "zero_point_energy_meV_per_atom": null, "vibrational_entropy_J_per_K_mol_atoms": null, "isochoric_heat_capacity_J_per_K_mol_atoms": null}, "ground_state": {"method": "r²SCAN+U", "program": "our DFT code", "energy_above_hull_meV_per_atom": 118, "magnetic_order": "antiferromagnetic"}, "notes_on_the_results": {"notes": ["For the interpolation, each force constant, apart from the dipoles' part, which is summed by Ewald's method, is shared among its pair's periodic images, with weights that fall as the seventh power of their distance, and the shares are then adjusted to meet Born and Huang's conditions of rotational invariance and zero stress. That leaves the modes at the superlattice's own wavevectors as they were calculated.", "There are imaginary modes at 2 of the 9 wavevectors that were calculated. The lowest calculated mode is 62i cm⁻¹ at the zone-boundary point q = (1, 0, 0). It has 71% of its kinetic energy on O, 17% on Au and 12% on Fe. O moves furthest. So the crystal would distort at 0 K, unless zero-point motion prevents it. Heat can make such a structure stable, which harmonic phonons can't show.", "The optical frequencies at Γ are without the shift of the longitudinal modes, which takes none above the highest.", "The sums over the modes don't count as values, since they need every mode to be real. With every imaginary mode, which is 0.5% of all, taken as a real one of the same size, the sums over the zone give a mean frequency of 346 cm⁻¹, a zero-point energy of 64.4 meV per atom, and at 298 K an entropy of 21.4 and a heat capacity of 19.2 J/(K·mol of atoms).", "The forces are those of its calculated antiferromagnetic order at 0 K.", "The dispersion's lines are in the reciprocal axes of the conventional cell, and run from Γ up to the wave that doubles the primitive cell. A point with * is interpolated, which is least sure for the lowest branches, and can make a real mode imaginary, or an imaginary one real. At ζ = 0 the longitudinal modes have their shift for that direction."]}, "run_times": {"this_property": ["Our DFT code, r²SCAN+U single point, 110 runs (spin-polarised): from 74 s (20 atoms, 240 k-points) to 9.4 min (40 atoms, 120 k-points) on 16 vCPUs, summing to 6.7 h.", "Our DFT code, PBEsol+U single point, 4 runs (20 atoms, spin-polarised): from 14 s (24 k-points, light settings) to 31 s (48 k-points) on 4 vCPUs (Intel Xeon), summing to 91 s.", "Our DFT code, PBEsol+U single point, 2 runs (20 atoms, spin-polarised): 30 s (180 k-points) and 36 s (192 k-points) on 16 vCPUs (Intel Xeon).", "Our DFT code, PBEsol+U search for the lowest filling of the orbitals, 2 runs (20 atoms, 12 k-points, spin-polarised, light settings): 11 to 14 s each on 4 vCPUs (Intel Xeon).", "Our DFT code, PBEsol+U relaxation (20 atoms, 80 k-points, spin-polarised, 6 steps): 19 s on 16 vCPUs (Intel Xeon).", "Our DFT code, PBEsol+U single point with band energies, 2 runs (20 atoms, 180 k-points, spin-polarised): 44 s (bands at 27 k-points) and 55 s (bands at 151 k-points) on 16 vCPUs (Intel Xeon).", "Our DFT code, PBEsol+U DFPT permittivity and Born charges with their ground state (20 atoms, 180 k-points, further k-points of its own for the field's response, spin-polarised): 7.6 min on 16 vCPUs (Intel Xeon).", "phonopy, phonon spectrum and thermal properties from given force constants (10 atoms): 4 s on 4 vCPUs (AMD EPYC).", "phonopy, phonon spectrum and thermal properties from given force constants (10 atoms): 31 s on 1 vCPU (Intel Xeon).", "phonopy, phonon density of states from given force constants (10 atoms): 12 s on 1 vCPU (Intel Xeon).", "phonopy, phonon dispersion from given force constants (10 atoms): 1 s on 1 vCPU (Intel Xeon).", "Together these used 109 vCPU-hours."]}}